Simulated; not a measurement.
{"formula": "K2Na4Be2O5", "space_group": "P4_2/mnm", "property": "Seebeck coefficient against doping and temperature", "of": {"carriers": "electrons"}, "method": {"name": "Boltzmann equation at a constant relaxation time, on HSE06's bands with spin–orbit coupling, as our own script fitted them to its levels and r²SCAN's", "program": "The DFT code and BoltzTraP2 26.3.1", "known_error": "In our only tests with gaps over 1 eV in r²SCAN, on three oxides and TiCoSb, whose gaps reach 2.2 eV, it fell short of all 14 measured coefficients, typically by a third. Our checks add no k-points between the lines that a note describes, so a value can occasionally be off by several times what they show, above all where many bands cross near an edge, as in a supercell."}, "notes": ["Each mass is that of one parabolic band with as many electrons and the same conductivity or Seebeck coefficient.", "The values without an axis are for grains of all orientations side by side.", "While one sign of carrier conducts, the coefficient depends on how the relaxation time changes with energy, and not on its length. The second set of values has scattering in proportion to the density of states, which in doped crystals missed measurements by more, nearly always falling short, and sometimes had the wrong sign.", "The highest power factor is sought among the dopings of 10¹⁷ to 10²¹ per cm³ that give the coefficient the carriers' own sign, and leave the Fermi level within 0.5 eV of the gap.", "Doping only moves the Fermi level in the static crystal's bands, which is crude at 10²¹ per cm³. Phonon drag and polarons are left out, and whether the crystal can be so doped or so heated isn't calculated.", "The remaining notes are on the crystal's structure and ground state.", "The gap in r²SCAN is typically 20 to 30% too narrow, by our tests."], "caution": "Some of these results are doubtful; see the notes after them.", "values": {"net_doping_per_cm3": [1e+18, 1e+19, 1e+20, 1e+21], "seebeck_coefficient_microvolt_per_K": {"300 K": [-389, -200, -62, null], "600 K": [-480, -284, -114, null], "900 K": [-533, -337, -155, null]}, "seebeck_coefficient_with_scattering_by_density_of_states_microvolt_per_K": {"300 K": [-345, -160, -39, null], "600 K": [-433, -239, -79, null], "900 K": [-484, -288, -113, null]}, "seebeck_coefficient_by_axis_microvolt_per_K": {"a": {"300 K": [-390, -200, -62, null], "600 K": [-480, -285, -114, null], "900 K": [-533, -337, -155, null]}, "c": {"300 K": [-389, -200, -61, null], "600 K": [-479, -284, -114, null], "900 K": [-533, -336, -155, null]}}, "conductivity_over_relaxation_time_1e18_per_ohm_m_s": {"300 K": [0.062, 0.62, 5.9, null], "600 K": [0.061, 0.61, 5.9, null], "900 K": [0.059, 0.59, 5.8, null]}, "conductivity_over_relaxation_time_by_axis_1e18_per_ohm_m_s": {"a": {"300 K": [0.065, 0.65, 6.2, null], "600 K": [0.064, 0.63, 6.1, null], "900 K": [0.062, 0.62, 6.0, null]}, "c": {"300 K": [0.057, 0.57, 5.4, null], "600 K": [0.055, 0.55, 5.3, null], "900 K": [0.054, 0.54, 5.2, null]}}, "fermi_level_above_the_conduction_band_bottom_eV": {"300 K": [-0.05, 0.02, 0.17, null], "600 K": [-0.16, -0.03, 0.16, null], "900 K": [-0.29, -0.1, 0.13, null]}, "conductivity_mass_in_electron_masses": {"300 K": [0.45, 0.45, 0.47, null], "600 K": [0.46, 0.47, 0.48, null], "900 K": [0.48, 0.48, 0.49, null]}, "seebeck_mass_in_electron_masses": {"300 K": [0.44, 0.45, 0.45, null], "600 K": [0.45, 0.45, 0.46, null], "900 K": [0.45, 0.45, 0.46, null]}, "highest_power_factor_over_relaxation_time_1e10_W_per_m_K2_s": {"300 K": 2.8, "600 K": 7.7, "900 K": 14}, "doping_at_that_power_factor_per_cm3": {"300 K": 3e+19, "600 K": 7e+19, "900 K": 1e+20}, "seebeck_coefficient_at_that_power_factor_microvolt_per_K": {"300 K": -132, "600 K": -133, "900 K": -132}, "gap_of_these_bands_eV": 4.14}, "structure": {"cell": {"a": 5.923, "c": 9.948}, "sites": [["K", "4f", 0.32, 0.32, 0], ["Na", "4d", 0, 0.5, 0.25], ["Na", "4e", 0, 0, 0.2256], ["Be", "4g", 0.1873, 0.8127, 0], ["O", "2a", 0, 0, 0], ["O", "8j", 0.2257, 0.2257, 0.3619]], "relaxed_in": "r²SCAN", "starting_structure": "a calculated one from the Materials Project"}, "ground_state": {"method": "r²SCAN", "program": "dft", "energy_above_hull_meV_per_atom": 0, "magnetic_order": "none"}, "notes_on_the_results": {"notes": ["The bands are r²SCAN's, corrected by a fit to HSE06's own levels at 36 k-points. Near the edges the fit misses a point that is left out of it by about 2 meV, on average.", "The bands have a gap of 4.14 eV, against a gap of 3.17 eV in r²SCAN with spin–orbit coupling.", "Within 0.3 eV of their bottom, the conduction bands have minima at Γ (one valley).", "The sums count the calculated bands' states within 1.2 eV of the band edges, with BoltzTraP2's limit on the Fermi function's argument (fd._FD_XMAX) set to 60. For the second set, our script finds the mean squared velocity at each energy in bins of 0.005 meV, on up to eight randomly shifted k-meshes.", "BoltzTraP2 interpolated the bands from 423 k-points that symmetry leaves distinct, and misses further points near the edges by about 1 meV. The crystal's lattice planes lie up to 9.9 Å apart, so each k-point near a band edge was put on a line of 16 across the zone, at right angles to those planes. As a check, the sums were repeated with lines of half as many, and with a Fourier series that is smoother from one line to the next, each time with other random shifts. That changes the given tables of Seebeck coefficients and conductivities by 2% or less, with a coefficient's size taken as at least 86 μV/K and at most 500.", "A null Seebeck coefficient at one doping is where the Fermi level would lie over 0.5 eV beyond the gap, which wasn't calculated."]}, "run_times": {"this_property": ["r²SCAN+SOC single point with band energies, 5 runs (26 atoms, 36 k-points): from 7 s (bands at 6 k-points) to 44 s (bands at 86 k-points) on 16 vCPUs, summing to 2.2 min.", "Gaussian-process model of a hybrid's correction to the bands, 3 runs: 1 to 2 s each on 4 vCPUs (AMD EPYC), summing to 4 s.", "HSE06+SOC single point with band energies, 4 runs (26 atoms, 18 k-points, light settings): from 99 s to 2.4 min (both of those: bands at 9 k-points) on 32 vCPUs (Intel Xeon), summing to 7.7 min.", "r²SCAN+SOC single point with band energies, 4 runs (26 atoms, 36 k-points): from 66 s to 2.0 min (both of those: bands at 82 k-points) on 16 vCPUs (Intel Xeon), summing to 6.1 min.", "BoltzTraP2, band interpolation and Boltzmann transport, 3 runs (26 atoms, 18 bands): from 16 s (231 irreducible k-points) to 37 s (423 irreducible k-points) on 4 vCPUs (AMD EPYC), summing to 71 s.", "BoltzTraP2, band interpolation and search for valleys (26 atoms, 18 bands, 102 irreducible k-points): 3 s on 4 vCPUs (AMD EPYC).", "Together these used 6.4 vCPU-hours."]}}